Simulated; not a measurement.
{"property": "core-level binding energies and their shifts (XPS)", "surface": "bare Si(100), with buckled dimers (p(2×2))", "species": "HI (hydrogen iodide), after a reaction on the surface. It is split into I (bonded to the surface's Si) and H (bonded to the surface's Si). Within the adsorbate 1 I–H bond opened.", "structure_from": "r²SCAN+rVV10 in our DFT code relaxed it, after a search with a learned potential. That search was for the whole adsorbate and met this product on the way, so other products may lie lower, and the barrier to it wasn't calculated. In that functional it lies at -3.05 eV from the clean slab and the free adsorbate.", "series": ["Core levels of the products of the adsorption of the hydrogen halides on bare Si(100), with buckled dimers (p(2×2)), changing the halogen", "Core levels of the products of the adsorption of HI on Si(100), changing how the surface is ended"], "slab": "The slab was cut from the bulk crystal, with 7 atomic layers and an H-capped back. The lowest 2 layers and their H are held. Here its cell has 56 Si, 17 H and I in all, on 1.18 nm², which makes 0.85 of the added species per nm². The p(2×2) buckling stands in for the real face's closely related c(4×2).", "definition": "A binding energy is the energy that takes one electron out of that atom's core shell, with the other electrons relaxed and the nuclei held, as in the main line of an X-ray photoelectron spectrum (XPS). It counts from the clean face's vacuum level, with the substrate's own lines held where they are on the clean face, as spectra are aligned in practice. A measured spectrum counts from the sample's Fermi level, and so lies several eV lower, so it's the distances between the lines here, the substrate's included, that compare with one. A shift is this line less the other, so that a positive one is a higher binding energy. Its initial-state part is the change in the depth of the shell's Kohn–Sham level without a hole, and its final-state part is the rest, which is negative where the hole is better screened. Satellites, multiplets and vibrations are left out.", "method": "Plane-wave PAW DFT in VASP 6.6.1, in r²SCAN, HSE06 and PBEsol, all on that one structure, with a cutoff of 450 eV, real-space projectors, Gaussian smearing of 0.05 eV, a shifted 2×2 mesh, and the Coulomb kernel cut off across the vacuum. The PAW files are Si_GW, H and I. Each energy is the difference of two self-consistent total energies, with and without the hole (ΔSCF). The hole is spherical and has no spin, and the rest of the core is frozen. The runs have no spin. The electron leaves the slab. Our own classical correction turns the thin slab, with a hole in every cell, into a thick solid with one hole. It treats the hole as a charge in a layered dielectric (after Komsa and Pasquarello, Phys. Rev. Lett. 110, 095505, 2013), whose permittivity is the slab's own answer to a field in r²SCAN. With a hole the bands' fillings are held, with few or no empty bands, so VASP's warnings of too few bands and of their order are expected. The energy is minimised until a step gains under 3 meV, or for at most 16 steps (twice, if those still gain over 30), in PBEsol from the ground state's orbitals, and then in each other functional from the last one's. That aims at the state which grows out of the ground state, though where the hole pulls an empty level down, electrons can drift into it. HSE06 took one point of that mesh, plus r²SCAN's change from there to the whole mesh. Charges are Bader's, from critic2, and count the hole's own. They're only a rough guide to a shift, since a hole makes its atom's basin swell, and the border between two atoms of one element moves easily. So a species' gain of Bader electrons overstates what the hole draws from the slab, most of all where its atom is bonded to the surface. A bond here is a distance within about 0.4 Å of the sum of two covalent radii.", "scale": "The calculation gives only differences, so each functional is made to match one measured line of each element, which no shift depends on: I 3d5/2 at 627.56 eV in HI gas (as given by Beach, 1985); Si 2p3/2 at 107.1 eV in SiH4 gas (our estimate from the 107.3 eV that Ozaki et al., 2016 give for Si 2p, which we take for the doublet's centre).", "known_errors": "Our lab check was on bare and ended faces of Si, Ge, diamond and SiC, small organic molecules on Si and Ge, and bare III–V faces. r²SCAN missed 31 measured shifts between two lines of one element in one sample by 0.12 eV on average, or 25% of their mean size (HSE06 by 0.12 eV and PBEsol by 0.14 eV), and by 0.6 at most, and had the right sign in 24 of the 25 of 0.2 eV or more. It missed 6 distances between lines of unlike elements by 0.17 eV on average, or 0.06% (HSE06 by 0.16 eV and PBEsol by 0.24 eV), and by 0.3 at most. In a change of those from one species or surface to another it missed by 0.23 eV, or 25% of the changes' mean size. That met our own marks. It had no case like this one, with such a species on this sort of substrate, so these values' errors may be larger. On the molecules by which we chose the PAW files, r²SCAN's shifts differed on average from those of all-electron PySCF, whose whole core relaxes, by 0.05 eV for I (1%; 3 molecules; 0.32 eV in the final-state part alone) and 0.18 eV for Si (7%; 6 molecules; 0.11 eV in the final-state part alone). In tests on a few insulators and semiconductors, a line moved by 0.03 eV on average and 0.16 at most with the holes twice as far apart, at the same coverage (21 holes, in PBEsol); by 0.03 eV on average and 0.10 at most with a thicker slab (9 holes, in PBEsol); by 0.01 eV on average and 0.08 at most with a finer k-mesh (15 holes, in PBEsol); by 0.03 eV on average and 0.13 at most with a cutoff of 600 eV and exact projectors (9 holes, in r²SCAN). No shift of a surface species from a free molecule was checked against measurements, and such a one also has the error of the face's vacuum level. The lines are for this coverage, and include the field of the species in the other cells. In three PBEsol tests outside metals, a quarter of the coverage moved a line by 0.14 to 0.37 eV, or 14 to 27% of the species' change to the vacuum level. A line also depends on its structure: bonds 0.02 Å shorter moved one molecule's Hf 4f by 0.22 eV.", "substrate": {"about": "Its own lines are of a hole on one atom near the clean slab's middle, which is only 4 Å under its outermost atoms, moved by their initial-state shifts to the mean of that element's atoms there.", "binding_energy_eV": {"Si 2p3/2": {"r²SCAN": 104.24, "HSE06": 104.29, "PBEsol": 104.34}}, "standard_deviation_of_those_atoms'_levels_in_r²SCAN_eV": {"Si": 0.17}, "electronic_permittivity_in_the_slab's_middle_in_r²SCAN": 12.5, "change_of_the_vacuum_level_from_the_clean_face's_in_r²SCAN_eV": 0.03}, "lines": [{"line": "I 3d5/2", "atom": "I1", "which_is": "I, bonded to Si of the surface", "atoms_like_it_with_itself": 1, "bond_lengths_ang": {"surface Si": [2.47]}, "height_over_the_clean_face's_outermost_heavy_atom_ang": 2.0, "binding_energy_eV": {"r²SCAN": 624.56, "HSE06": 624.52, "PBEsol": 624.53}, "shifts": [{"from": "free HI's I bonded to H", "eV": {"r²SCAN": -3.0, "HSE06": -3.04, "PBEsol": -3.03}, "initial-state_part_in_r²SCAN_eV": -0.19, "final-state_part_in_r²SCAN_eV": -2.81}], "in_r²SCAN": {"bader_charge_without_and_with_the_hole_e": [-0.54, 0.09], "species'_gain_of_bader_electrons_with_the_hole": 0.38, "correction_for_the_hole's_images_already_included_eV": 2.62}}, {"line": "Si 2p3/2", "atom": "Si2", "which_is": "surface Si bonded to 3 Si, and to I of the species", "atoms_like_it_with_itself": 1, "bond_lengths_ang": {"Si": [2.36, 2.36, 2.41], "species I": [2.47]}, "height_over_the_clean_face's_outermost_heavy_atom_ang": -0.3, "binding_energy_eV": {"r²SCAN": 104.83, "HSE06": 104.89, "PBEsol": 104.88}, "shifts": [{"from": "the substrate's own line", "eV": {"r²SCAN": 0.58, "HSE06": 0.6, "PBEsol": 0.54}, "initial-state_part_in_r²SCAN_eV": 0.46, "final-state_part_in_r²SCAN_eV": 0.12}], "in_r²SCAN": {"bader_charge_without_and_with_the_hole_e": [0.31, -0.95], "correction_for_the_hole's_images_already_included_eV": 2.38}}, {"line": "Si 2p3/2", "atom": "Si3", "which_is": "surface Si bonded to H and 3 Si", "atoms_like_it_with_itself": 1, "bond_lengths_ang": {"H": [1.49], "Si": [2.36, 2.36, 2.41]}, "height_over_the_clean_face's_outermost_heavy_atom_ang": -0.3, "binding_energy_eV": {"r²SCAN": 104.6, "HSE06": 104.66, "PBEsol": 104.63}, "shifts": [{"from": "the substrate's own line", "eV": {"r²SCAN": 0.36, "HSE06": 0.37, "PBEsol": 0.29}, "initial-state_part_in_r²SCAN_eV": 0.14, "final-state_part_in_r²SCAN_eV": 0.22}], "in_r²SCAN": {"bader_charge_without_and_with_the_hole_e": [0.77, -0.68], "correction_for_the_hole's_images_already_included_eV": 2.35}}], "agreement_of_the_functionals": {"shifts_whose_sign_they_agree_on": 3, "shifts_whose_sign_they_disagree_on": 0, "their_mean_span": "0.05 eV, or 4% of the shifts' mean size"}, "clean_face's_top_atoms'_binding_energies_in_r²SCAN_eV": ["Si bonded to 3 Si, 0.0 Å deep: 103.74", "Si bonded to 4 Si, 1.5 Å deep: 104.27", "Si bonded to 3 Si, 0.7 Å deep: 104.46"], "structure": {"about": "In Å, with z along the outward normal. The atoms with lines are numbered, and the rest of the species and the slab's nearest atoms follow.", "cell_ang": [[10.872, 0.0, 0.0], [0.0, 10.872, 0.0], [0.0, 0.0, 22.0]], "atoms": ["I1 0.00 0.00 0.00", "Si2 -0.67 0.67 -2.29", "Si3 -2.37 2.37 -2.21", "H -2.74 2.75 -0.82", "Si 1.12 1.70 -3.43", "Si -1.69 -1.12 -3.43", "Si -4.18 1.52 -3.45", "Si -1.52 4.18 -3.45", "Si -2.90 0.20 -4.96", "Si -0.20 2.90 -4.96"]}, "run_times": ["the ground state of a slab in VASP, in PBEsol and then r²SCAN, with its answer to a field (74 atoms): 488 s on 16 vCPUs (AMD EPYC).", "the ground state of a slab in VASP, in PBEsol and then r²SCAN and then HSE06 (74 atoms): 347 s on 16 vCPUs (AMD EPYC).", "a core hole of a slab in VASP, in PBEsol and then r²SCAN, 3 runs (74 atoms): 237 to 278 s each on 16 vCPUs (AMD EPYC).", "a core hole of a slab in VASP, in PBEsol and then r²SCAN and then HSE06, 3 runs (74 atoms): 188 to 403 s each on 16 vCPUs (AMD EPYC, Intel Xeon)."]}